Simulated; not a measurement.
{"formula": "C15H11F2NO", "space_group": "P-1", "property": "relaxed structure and formation energy", "method": {"name": "r²SCAN+rVV10", "program": "dft", "known_error": "On molecular and organic crystals with hydrogen in our tests, none with a Hubbard U, it put 14 formation energies 0.1 eV per atom below their measured enthalpies, and made volumes 5% too small, on average. Its competing phases and elements may have used any of our builds. Put on one zero, their energies agreed within 0.13 meV per atom in nine of ten, but about one magnetic run in fifty ended in another state."}, "notes": ["The hull is built from a list of measured and predicted phases of these elements, in the same method. Most of those were relaxed by a learned potential and then loosely by DFT, which in a few left the potential's cell as it was.", "The formation energy leaves out zero-point energy, which matters with so much hydrogen, and in our tests those of compounds rich in N–H bonds lay 0.06 to 0.19 eV per atom below their measured enthalpies.", "The cohesive energy is relative to free atoms, and not to free molecules.", "An organic compound can lie far above the hull and still keep, since its bonds change only over high barriers.", "The groups are judged by their atoms' distances, and leave out bonds to metals.", "A label such as C1 counts that element's sites, in the structure's order.", "The formation energy is relative to graphite, H₂ molecules, O₂ molecules, N₂ molecules and F₂ molecules.", "Our list of phases has no other structure of this formula, so none was compared.", "In a crystal of molecules, the gap in r²SCAN+rVV10 was typically 35 to 45% narrower than by G₀W₀ in our tests."], "structure": {"cell": {"a": 6.742, "b": 8.328, "c": 10.162, "alpha": 89.5, "beta": 95.76, "gamma": 95.35}, "sites": [["C", "2i", -0.0024, 0.0829, 0.1745], ["C", "2i", 0.0242, 0.1908, 0.3964], ["C", "2i", 0.0694, 0.7386, 0.4971], ["C", "2i", 0.062, 0.2991, 0.63], ["C", "2i", 0.0865, 0.8447, 0.7258], ["C", "2i", 0.1948, 0.0408, 0.1979], ["C", "2i", 0.2256, 0.1532, 0.4179], ["C", "2i", 0.2817, 0.3317, 0.6063], ["C", "2i", 0.3072, 0.0737, 0.3172], ["C", "2i", 0.3056, 0.5859, 0.0468], ["C", "2i", 0.312, 0.4709, 0.1454], ["C", "2i", 0.4218, 0.3609, 0.7305], ["C", "2i", 0.4291, 0.2459, 0.8312], ["C", "2i", 0.436, 0.7253, 0.0585], ["C", "2i", 0.4498, 0.4982, 0.2562], ["H", "2i", 0.0091, 0.4011, 0.6788], ["H", "2i", 0.0409, 0.1937, 0.6945], ["H", "2i", 0.087, 0.9404, 0.9207], ["H", "2i", 0.2384, 0.8107, 0.74], ["H", "2i", 0.2108, 0.3619, 0.1345], ["H", "2i", 0.2628, 0.9841, 0.1204], ["H", "2i", 0.2969, 0.4407, 0.5448], ["H", "2i", 0.3319, 0.1344, 0.8246], ["H", "2i", 0.4607, 0.0432, 0.3336], ["H", "2i", 0.4582, 0.408, 0.3336], ["H", "2i", 0.4895, 0.1992, 0.5279], ["O", "2i", 0.2478, 0.7151, 0.5077], ["N", "2i", 0.3393, 0.1945, 0.5338], ["F", "2i", 0.178, 0.5635, 0.9372], ["F", "2i", 0.4288, 0.8336, 0.9591]], "relaxed_in": "r²SCAN+rVV10", "before_relaxation": {"source": "a measured one from the Crystallography Open Database", "space_group": "P-1", "cell": {"a": 6.816, "b": 8.648, "c": 10.567, "alpha": 91.04, "beta": 97.02, "gamma": 96.93}, "sites": [["C", "2i", 0.0003, 0.082, 0.1826], ["C", "2i", 0.031, 0.1922, 0.3962], ["C", "2i", 0.0571, 0.7375, 0.5], ["C", "2i", 0.073, 0.2993, 0.6236], ["C", "2i", 0.0787, 0.8468, 0.7226], ["C", "2i", 0.1933, 0.0437, 0.2078], ["C", "2i", 0.2293, 0.1585, 0.4192], ["C", "2i", 0.2916, 0.3309, 0.606], ["C", "2i", 0.306, 0.0806, 0.3228], ["C", "2i", 0.3081, 0.5848, 0.0491], ["C", "2i", 0.3096, 0.477, 0.1402], ["C", "2i", 0.4298, 0.359, 0.7289], ["C", "2i", 0.4341, 0.2492, 0.8235], ["C", "2i", 0.4351, 0.7211, 0.0672], ["C", "2i", 0.4412, 0.5047, 0.2503], ["H", "2i", 0.0335, 0.3901, 0.6643], ["H", "2i", 0.0541, 0.2125, 0.6796], ["H", "2i", 0.0733, 0.9403, 0.897], ["H", "2i", 0.2091, 0.8237, 0.7376], ["H", "2i", 0.2225, 0.385, 0.1286], ["H", "2i", 0.2469, 0.9917, 0.1449], ["H", "2i", 0.3091, 0.4247, 0.5559], ["H", "2i", 0.3487, 0.1563, 0.8126], ["H", "2i", 0.4347, 0.0538, 0.3371], ["H", "2i", 0.4432, 0.4297, 0.3122], ["H", "2i", 0.4449, 0.1547, 0.5591], ["O", "2i", 0.2319, 0.7129, 0.5139], ["N", "2i", 0.3445, 0.202, 0.5324], ["F", "2i", 0.184, 0.5613, 0.9393], ["F", "2i", 0.4314, 0.8264, 0.974]]}}, "values": {"formation_energy_eV_per_atom": -0.21, "energy_above_hull_meV_per_atom": 256, "cohesive_energy_eV_per_atom": 5.23, "band_gap_eV": 2.48, "gap_is_direct": false, "least_direct_gap_eV": 2.52, "density_g_per_cm3": 1.52, "volume_Å3_per_atom": 9.42, "magnetic_order": "none", "covalent_groups_of_non_metals_per_formula_unit": {"C15H11F2NO": 1}, "dimensions_of_bonding": 0, "is_polar": false, "nearest_neighbours_Å": {"H–N": 1.02, "C–H": 1.08, "C–O": 1.23, "C–F": 1.34, "C–N": 1.37, "C–C": 1.38}, "neighbours": {"C1, C5, C6, C9, C11, C13 and C15": "1 H at 1.08 to 1.09 Å and 2 C at 1.38 to 1.41 Å (C–C–C 119 to 121°)", "C2 and C12": "3 C at 1.39 to 1.51 Å", "C3": "1 O at 1.23 Å and 2 C at 1.46 and 1.51 Å", "C4": "2 H at 1.09 and 1.10 Å (107° apart) and 2 C at 1.51 and 1.52 Å (C–C–C 112°)", "C7": "1 N at 1.37 Å and 2 C at 1.41 and 1.42 Å", "C8": "1 H at 1.10 Å, 1 N at 1.47 Å and 2 C at 1.51 and 1.52 Å", "C10 and C14": "1 F at 1.34 to 1.35 Å and 2 C at 1.38 to 1.39 Å", "H1, H2, H3, H4, H5, H6, H7, H8, H9 and H10": "1 C at 1.08 to 1.10 Å", "H11": "1 N at 1.02 Å, facing 1 O at 1.91 Å (N–H···O 159°)", "O": "1 C at 1.23 Å", "N": "1 H at 1.02 Å and 2 C at 1.37 and 1.47 Å (C–N–C 117°)", "F1 and F2": "1 C at 1.34 to 1.35 Å"}, "lowest_mixture_of_other_formulas": [{"formula": "C", "share_of_atoms": 0.467}, {"formula": "NH4HF2", "space_group": "Pmna", "share_of_atoms": 0.267, "formation_energy_eV_per_atom": -1.183, "structure_is_from": "the Materials Project"}, {"formula": "CH4", "space_group": "I-43m", "share_of_atoms": 0.167, "formation_energy_eV_per_atom": -0.258, "structure_is_from": "the Materials Project"}, {"formula": "H2O", "space_group": "R-3", "share_of_atoms": 0.1, "formation_energy_eV_per_atom": -1.067, "structure_is_from": "the Materials Project"}], "energy_above_that_mixture_meV_per_atom": 256}, "measured": ["Measured at an unlisted temperature: a = 6.816 Å, b = 8.648 Å, c = 10.567 Å, α = 91.04°, β = 97.02° and γ = 96.93° (Pan et al., RSC Adv., 2016; COD 7224472). The relaxed volume is 7.8% smaller. In the measured cell, the relaxed fractional coordinates put every atom but H within 0.17 Å of its measured place, and every H within 0.60 Å. A measured place of H is often rough, above all where it was found with X-rays, which hardly see H and put it too near the atom that it is bonded to."], "notes_on_the_results": {"notes": ["DFT reaches this structure both by itself and after a learned potential has taken the relaxation's first steps. No distortion of lower symmetry was looked for, except any that an order of spins or orbitals brings, so the crystal may be unstable against one.", "Its volume ends 8% smaller than in the measured structure from which it began. The calculation leaves out thermal and zero-point expansion.", "The strongest bonds, judged by their lengths, form separate C₁₅H₁₁ONF₂ groups, and the shortest contact between those is H–O at 1.91 Å. Between atoms other than H it is O–N at 2.89 Å.", "No moments survive from a start with parallel spins.", "The band gap is indirect, from a point near k = (0.29, 0.38, −0.47) to the zone-boundary point k = (0, 0.5, 0). The least direct gap lies at the zone-boundary point k = (0, 0.5, −0.5). Here k is in the reciprocal axes of the conventional cell."]}, "run_times": {"relaxation_and_ground_state": ["The learned potential PET-MAD, first guess at the structure, which DFT may not use (60 atoms): 53 s on 4 vCPUs (AMD EPYC).", "r²SCAN+rVV10 single point, 2 runs (60 atoms, 18 k-points, spin-polarised): 11 to 15 s each on 16 vCPUs (AMD EPYC).", "r²SCAN+rVV10 relaxation, 5 runs (60 atoms): from 13 s (12 k-points, 4 steps) to 49 s (18 k-points, 16 steps) on 16 vCPUs, summing to 2.3 min.", "r²SCAN+rVV10 single point with band energies, 2 runs (60 atoms, 18 k-points): 12 s (bands at 29 k-points) and 54 s (bands at 74 k-points) on 16 vCPUs.", "Together these used 64 vCPU-minutes."]}}